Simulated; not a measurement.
{"subject": "Segregation of S to the coincidence interface of Rh(111) with N-terminated TiN(111)", "series": ["Guests at the coincidence interface of Rh(111) with N-terminated TiN(111), in which the guest changes", "S at the interfaces of Rh (fcc), in which the other material or the faces that meet changes"], "method": "Plane-wave PAW r²SCAN, at a cutoff of 510 eV, with no spin–orbit coupling, zero-point energy or entropy. The periodic cell has 187 sites and one guest for every 1.00 nm² of the interface, 10.7 Å from its images. Its size is fixed, and its second interface, whose atoms are held, is 12.7 Å away across the Rh. The learned potential PET-MAD proposed forms at the interface from 72 starts. r²SCAN relaxed 8 of those forms, mostly the likeliest to be lowest. The perfect crystal, in a cell of 108 sites, was searched likewise. The starts had the guest both on sites and in holes, and an atom that it replaces goes to the perfect crystal. A guest beside a vacancy wasn't tried, and a large one may lie lower there. Nor was it tried on the sites of the TiN or inside that, where it may lie lower. Relaxations ran to 0.015 eV/Å, looser than the program's default, on 4 k-points with a Gaussian smearing of 0.25 eV. Each energy is a single point on 25 k-points, at a smearing of 0.15 eV, with a search for lower electronic states, extrapolated to no smearing. In those the program solves a few k-points and interpolates to the rest, which isn't its default, and the search's trials take a coarser mesh. The other cells' meshes are about as dense. The other methods are such single points on r²SCAN's lowest structures, scaled to their own volume of Rh: PBEsol (480 eV, lengths × 0.9943) and RPBE (480 eV, lengths × 1.0142). Neighbours are an element's atoms up to 1.25 times as far as its nearest. A segregation energy is a form's energy less that of the guest's lowest form in the perfect crystal, so a negative one means that the interface binds it. Whether the guest would dissolve or precipitate isn't tested.", "known_errors": "In our tests on 6 cases at interfaces, twice the area moved the lowest segregation energy by 0.04 eV on average (8% of the mean size, and at most 0.11 eV), and the change in the work of separation by 0.07 eV on average (8% of the mean size, and at most 0.18 eV). Harder searches on other potentials found a form over 0.05 eV lower, in the bulk or at the interface, in none of 20 random cases, and on the faces in 4 of 20. None of those tests had a compound wire or SiO2. ", "lab_check": "Too few measurements could be compared to pass or fail our segregation energies at interfaces. Against the only one, a loosely measured enthalpy at Al's interface with Al₂O₃, r²SCAN bound the guest too weakly, by 57% of the measured size.", "clean_interface": {"method": "r²SCAN", "surface_cells_of_wire_and_partner": [16, 13], "angle_between_their_shortest_lattice_vectors_deg": 13.9, "wire_strain_percent": 0, "partner_principal_strains_percent": [-0.4, -0.4], "wire_thickness_A": 12.7, "partner_thickness_A": 8.9, "wire_atoms_in_a_full_layer": 16, "wire_atoms_added_at_the_interface": 0, "wires_outer_layers": [{"atoms": 16, "spacing_from_the_partners_first_layer_A": 1.83}], "pairs_across_the_interface": {"Rh-N": {"shortest_A": 1.98, "within_2.56_A": {"pairs_per_nm2": 19.0, "mean_A": 2.12}}, "Rh-Ti": {"shortest_A": 2.86, "within_3.62_A": {"pairs_per_nm2": 33.0, "mean_A": 3.22}}}, "work_of_separation_J_m2": 2.13, "work_of_parting_one_layer_within_the_wire_J_m2": 4.41, "found_by": "learned potentials' searches over translations and the number of the wire's atoms, with the lowest forms relaxed in r²SCAN. The orientation and termination were chosen, and the interface was kept sharp."}, "in_the_perfect_crystal": [{"form": "in place of Rh", "r²SCAN": {"site_without_the_guest": {"neighbours": "12 Rh at a mean 2.69 Å", "Voronoi_volume_A3": 13.7}, "guest_off_that_site_A": 0.58, "guest_to_neighbours_A": {"Rh": [2.33, 2.33, 2.34, 2.34, 2.76, 2.76, 2.77, 2.77]}, "guest_Voronoi_volume_A3": 13.6, "largest_move_of_the_host_A": 0.03, "guest_Bader_charge_e": -0.33}}, {"form": "interstitial", "r²SCAN": {"nearest_site_of_the_clean_cell_A": 1.9, "guest_to_neighbours_A": {"Rh": [2.13, 2.13, 2.13, 2.13, 2.13, 2.13]}, "guest_Voronoi_volume_A3": 9.7, "largest_move_of_the_host_A": 0.23, "guest_Bader_charge_e": -0.2, "above_the_lowest_eV": 0.86}}], "at_the_interface": [{"form": "in place of Rh, 1.5 Å from the plane", "such_places_per_nm2": 3.0, "r²SCAN": {"site_without_the_guest": {"neighbours": "1 N at a mean 2.13 Å, 9 Rh at a mean 2.69 Å and 1 Ti at a mean 2.86 Å", "Voronoi_volume_A3": 12.9}, "guest_off_that_site_A": 0.6, "guest_to_neighbours_A": {"Rh": [2.32, 2.33, 2.33, 2.36, 2.45, 2.5], "N": [2.85, 3.05, 3.09]}, "guest_Voronoi_volume_A3": 12.7, "largest_move_of_the_host_A": 0.51, "guest_Bader_charge_e": -0.3, "segregation_energy_eV": -1.29}}, {"form": "in place of Rh, 1.5 Å from the plane", "such_places_per_nm2": 3.0, "r²SCAN": {"site_without_the_guest": {"neighbours": "1 N at a mean 2.14 Å and 9 Rh at a mean 2.68 Å", "Voronoi_volume_A3": 13.0}, "guest_off_that_site_A": 0.61, "guest_to_neighbours_A": {"Rh": [2.27, 2.3, 2.31, 2.46, 2.55, 2.65], "N": [2.86, 3.12, 3.12]}, "guest_Voronoi_volume_A3": 13.1, "largest_move_of_the_host_A": 0.38, "guest_Bader_charge_e": -0.3, "segregation_energy_eV": -1.21}}, {"form": "in place of Rh, 1.5 Å from the plane (the tightest site)", "such_places_per_nm2": 3.0, "r²SCAN": {"site_without_the_guest": {"neighbours": "2 N at a mean 2.25 Å, 9 Rh at a mean 2.70 Å and 1 Ti at a mean 2.87 Å", "Voronoi_volume_A3": 12.8}, "guest_off_that_site_A": 0.66, "guest_to_neighbours_A": {"Rh": [2.29, 2.29, 2.3, 2.39, 2.41, 2.67], "N": [2.93, 2.93, 3.47]}, "guest_Voronoi_volume_A3": 12.8, "largest_move_of_the_host_A": 0.31, "guest_Bader_charge_e": -0.3, "segregation_energy_eV": -1.18}}, {"form": "in place of Rh, 1.5 Å from the plane", "such_places_per_nm2": 3.0, "r²SCAN": {"site_without_the_guest": {"neighbours": "1 N at a mean 2.00 Å and 9 Rh at a mean 2.69 Å", "Voronoi_volume_A3": 13.1}, "guest_off_that_site_A": 0.7, "guest_to_neighbours_A": {"Rh": [2.23, 2.26, 2.31, 2.38, 2.52, 2.52], "N": [2.75, 3.16]}, "guest_Voronoi_volume_A3": 12.6, "largest_move_of_the_host_A": 0.87, "guest_Bader_charge_e": -0.3, "segregation_energy_eV": -0.63}}, {"form": "in place of Rh, 0.9 Å from the plane", "such_places_per_nm2": 3.0, "r²SCAN": {"site_without_the_guest": {"neighbours": "1 N at a mean 2.00 Å and 9 Rh at a mean 2.68 Å", "Voronoi_volume_A3": 13.0}, "guest_off_that_site_A": 0.58, "guest_to_neighbours_A": {"Rh": [2.25, 2.33, 2.39, 2.5, 2.52, 2.8], "N": [2.68, 3.18]}, "guest_Voronoi_volume_A3": 13.2, "largest_move_of_the_host_A": 0.14, "guest_Bader_charge_e": -0.32, "segregation_energy_eV": -0.47}}, {"form": "in place of Rh, 2.6 Å from the plane", "such_places_per_nm2": 3.0, "r²SCAN": {"site_without_the_guest": {"neighbours": "12 Rh at a mean 2.69 Å", "Voronoi_volume_A3": 13.8}, "guest_off_that_site_A": 0.65, "guest_to_neighbours_A": {"Rh": [2.27, 2.32, 2.37, 2.38, 2.45, 2.77]}, "guest_Voronoi_volume_A3": 13.6, "largest_move_of_the_host_A": 0.12, "guest_Bader_charge_e": -0.33, "segregation_energy_eV": -0.24}}, {"form": "in place of Rh, 2.6 Å from the plane (the roomiest site)", "such_places_per_nm2": 3.0, "r²SCAN": {"site_without_the_guest": {"neighbours": "12 Rh at a mean 2.69 Å", "Voronoi_volume_A3": 13.8}, "guest_off_that_site_A": 0.62, "guest_to_neighbours_A": {"Rh": [2.25, 2.37, 2.4, 2.42, 2.51, 2.64]}, "guest_Voronoi_volume_A3": 13.7, "largest_move_of_the_host_A": 0.09, "guest_Bader_charge_e": -0.33, "segregation_energy_eV": -0.13}}], "lowest_form": {"segregation_energy_eV": {"r²SCAN": -1.29, "RPBE": -1.3}, "agreement": "The methods agree on the sign. In r²SCAN and RPBE the interface binds the guest. They span 0.01 eV, or 1% of the largest."}, "cohesion": {"method": "The cell is parted between its two materials by 13 Å of vacuum, with a dipole correction, and relaxed. The change in the work of separation is the guest's energy on the faces less that in its lowest form at the interface (Rice and Wang's measure), so a positive one strengthens it and a negative one embrittles it. This is ideal brittle parting, with no plasticity, and it matters only as far as the guest gathers there. r²SCAN relaxed 8 forms on the faces, all but one from the potential. The two materials stay joined at the cell's second interface.", "lab_check": "This sort missed its lab check, of the sign of a guest's effect on adhesion. With the guest in the lowest form that counted on either face, r²SCAN (in some cases r²SCAN+rVV10) had the right sign in 12 of 13 cases where it lowers a measured adhesion, and in 6 of 11 where it raises one (3 of 11 before we found values on oxides' faces unsound, and stopped counting them). With the guest kept on the wire's face those were 9 of 13 and 9 of 11. Most of the measurements are loose, and a bare face can be far more reactive than a real one.", "doubts": ["Some of these results are doubtful; see the notes after them."], "with_the_guest_on_the_face_of_the_wire": {"form": "added, 1.7 Å beyond the outermost plane of the face of Rh", "r²SCAN": {"guest_to_neighbours_A": {"Rh": [2.24, 2.24, 2.24]}, "largest_move_of_the_host_A": 0.1, "guest_Bader_charge_e": -0.29, "change_in_work_function_eV": 0.04, "segregation_energy_eV": -3.52}, "change_in_work_of_separation_eV_per_guest": {"r²SCAN": -2.23, "RPBE": -2.03}, "at_this_coverage": {"r²SCAN": {"J_m2": -0.36, "percent_of_the_clean_work": -16.8}}, "agreement": "The methods agree on the sign. In r²SCAN and RPBE it lowers the work of separation of the interface. They span 0.20 eV, or 9% of the largest."}, "with_the_guest_on_the_face_of_the_other_material": {"form": "added, 1.2 Å beyond the outermost plane of the face of TiN", "r²SCAN": {"guest_to_neighbours_A": {"N": [1.68, 1.68]}, "largest_move_of_the_host_A": 0.3, "guest_Bader_charge_e": 1.11, "change_in_work_function_eV": -0.82, "segregation_energy_eV": -0.57}, "change_in_work_of_separation_eV_per_guest": {"r²SCAN": 0.72, "RPBE": 0.69}, "at_this_coverage": {"r²SCAN": {"J_m2": 0.12, "percent_of_the_clean_work": 5.4}}, "agreement": "The methods agree on the sign. In r²SCAN and RPBE it raises the work of this parting, which isn't the easiest. They span 0.03 eV, or 4% of the largest."}, "notes_on_the_results": {"doubts": ["In r²SCAN, on the faces, the cell without the guest is magnetic, which may be an artefact."]}}, "structure": {"about": "The lowest form at the interface, relaxed in r²SCAN, in Å, from the guest outwards. The interface is normal to z.", "cell": [[10.749, 0.0, 0.0], [-5.375, 9.309, 0.0], [-5.375, 3.103, 21.653]], "atoms": "S 0.00 0.00 0.00; Rh 0.05 -1.56 -1.71; Rh 1.37 0.83 -1.69; Rh -1.39 0.78 -1.71; Rh -1.06 2.01 0.63; Rh -1.24 -2.04 0.54; Rh 2.43 -0.08 0.58; N -0.35 1.40 2.46; Rh 1.54 2.42 0.58; Rh -2.88 0.06 0.56; Rh 1.45 -2.51 0.62; N 1.73 -0.74 2.41; N -1.13 -1.47 2.47; Ti 0.08 -0.26 3.44; Rh -2.70 -1.52 -1.65; Rh 0.03 3.12 -1.62; Rh 2.71 -1.56 -1.62; N 2.54 2.11 2.36; N -3.19 0.65 2.45; Rh 1.36 -0.73 -3.85; Rh -1.34 -0.74 -3.86; Rh 0.00 1.60 -3.85; Rh -1.30 -3.80 -1.66; Ti -1.97 1.90 3.38; N 0.88 -3.59 2.32; Ti 0.90 2.58 3.40; Rh -2.66 3.06 -1.64; Rh 3.98 0.82 -1.63; Rh 1.41 -3.88 -1.64; Rh -4.09 0.79 -1.66; Ti -2.78 -1.01 3.38; Rh 2.72 3.18 -1.64; Ti 2.97 0.42 3.39; Rh 0.12 4.61 0.54; Rh -4.03 -2.29 0.52; Ti -0.78 -3.17 3.34; Ti 2.12 -2.40 3.39; Rh 4.04 -2.42 0.54; Rh -4.11 2.32 0.50; N -2.38 3.57 2.42; Rh 0.02 -3.08 -3.87; N 0.46 4.26 2.48; Rh 2.70 1.62 -3.85; Rh -2.71 1.60 -3.86; N -1.57 0.18 4.74; N 1.33 0.90 4.74; Rh -2.51 4.40 0.58; N 0.50 -1.97 4.72; Rh -2.55 -4.49 0.54; Rh 5.18 0.00 0.55; N -4.05 -2.20 2.50; N 4.64 -0.05 2.46; N 3.80 -2.86 2.47; Rh -2.68 -3.06 -3.83; Rh 2.70 -3.06 -3.82; Rh 4.03 -0.72 -3.83; Rh -4.04 -0.73 -3.83; Rh -1.34 3.91 -3.83; Rh 1.35 3.93 -3.83; N -0.75 3.05 4.74; Rh 5.36 -1.53 -1.64; Rh 4.06 -3.90 -1.63; N -2.39 -2.69 4.74; N 3.38 -1.24 4.73; Ti -1.18 4.77 3.37; Ti -4.84 1.14 3.35; Rh 0.00 0.06 -6.04; Ti -0.33 1.36 5.96; Ti -1.13 -1.51 5.93; Ti 1.74 -0.76 5.96; Ti 5.05 -1.70 3.39; Ti -3.66 -3.88 3.39; N -3.65 2.34 4.70; N 2.15 3.75 4.74; N -5.32 2.77 2.34; Rh -5.39 3.15 -1.63; N -4.46 -0.53 4.74; Rh 1.36 -2.26 -6.02; Rh -1.34 -2.27 -6.03; Rh -2.69 0.05 -6.02; Ti -4.08 4.03 3.28; Rh 2.69 0.07 -6.03; Rh -1.35 2.38 -6.03; Rh 1.34 2.39 -6.03; Ti -3.21 0.67 5.92; Rh -4.02 3.91 -3.83; Ti 2.55 2.08 5.95; Rh -5.38 1.60 -3.84; Ti 0.90 -3.65 5.90; Rh -5.27 4.70 0.50; Rh -6.66 2.46 0.62; N 0.09 -0.30 7.16; Rh 5.38 -3.06 -3.83; Ti -2.42 3.53 5.91; Ti 0.48 4.23 5.93; Ti -4.05 -2.21 5.92; N -2.82 5.20 4.70; Rh 0.00 -4.60 -6.02; Rh 4.04 -2.26 -6.01; Ti 3.78 -2.91 5.93; N -1.99 1.85 7.13; Rh -4.04 2.38 -6.02; Rh 4.02 2.39 -6.03; N 0.91 2.55 7.16; N -2.80 -1.02 7.09; N 2.97 0.41 7.16; N -0.73 -3.18 7.11; N 2.15 -2.46 7.13; Rh 6.74 -3.84 -1.64; N 5.45 -3.40 4.75; Rh 2.70 -4.59 -6.01; Rh 5.37 0.05 -6.03; N -6.54 1.62 4.72; Rh 1.34 0.85 -8.19; Rh 0.00 -1.49 -8.22; Rh -1.32 0.85 -8.22; Ti -6.97 3.25 3.39; Ti -5.28 2.81 5.90; Ti -6.12 -0.04 5.92; N -1.17 4.70 7.11; Ti -1.55 0.10 8.49; N -5.70 4.48 4.68; Rh -6.70 3.93 -3.83; Ti 0.54 -2.03 8.44; N -4.88 1.14 7.11; Ti 1.33 0.87 8.58; Rh 2.67 -1.45 -8.21; Rh -2.66 -1.50 -8.22; Rh -0.02 3.19 -8.21; N 5.04 -1.73 7.09; Ti -0.78 3.00 8.44; N -4.05 3.99 7.12; Rh 1.33 -3.81 -8.20; Rh -1.36 -3.84 -8.20; Rh -4.00 0.85 -8.20; Rh -2.69 3.19 -8.20; Rh 2.66 3.15 -8.22; Ti -2.39 -2.74 8.45; Rh 4.04 0.86 -8.22; N -7.41 4.93 2.46; Ti 3.43 -1.24 8.49; Rh 5.38 -4.59 -6.03; Rh 6.72 -2.27 -6.03; Ti -3.64 2.30 8.44; Ti -4.43 -0.55 8.45; N -1.14 -1.58 9.37; N -0.38 1.34 9.50; N 1.78 -0.84 9.50; Rh 4.00 -3.77 -8.20; Rh 5.37 -1.44 -8.22; N -3.20 0.63 9.38; Ti -2.80 5.16 8.44; N 0.44 4.24 9.37; Rh -5.37 3.17 -8.19; N -4.04 -2.23 9.33; N -2.40 3.50 9.51; N -6.93 3.27 7.13; Rh 1.26 -0.67 -10.40; N 3.80 -2.93 9.38; Rh 0.03 1.70 -10.40; Rh -1.35 -0.75 -10.45; Ti 5.44 -3.41 8.45; Ti -7.35 4.92 5.92; Ti -6.51 1.63 8.44; Rh -0.09 -3.07 -10.37; Rh -2.61 1.68 -10.37; Rh 2.70 1.58 -10.40; Rh 8.05 -4.59 -6.02; Rh 2.60 -2.95 -10.37; Ti -5.69 4.46 8.44; N -6.06 -0.05 9.37; N -5.27 2.78 9.51; Rh 4.07 -0.64 -10.45; Rh 6.67 -3.82 -8.22; Rh 1.33 -5.34 -10.35; Rh 5.45 1.62 -10.37; N -4.46 5.64 9.51; Rh 5.31 -2.91 -10.38; Rh 4.00 -5.24 -10.37; Rh 6.82 -0.69 -10.38; Ti -8.64 3.75 8.49; N -9.01 5.42 7.09; N -8.16 2.11 9.50; N -7.37 4.91 9.38; Rh 7.99 -3.11 -10.38; Rh 6.65 -5.31 -10.45; Rh 9.38 -5.43 -10.37"}, "notes_on_the_results": {"doubts": ["In PBEsol, at the interface, there's no value. Another form or spin state lies over 0.05 eV below r²SCAN's lowest there, in that method."]}, "run_times": ["relaxations with the learned potential PET-MAD, which propose the guest's sites, 3 runs (108 to 187 atoms): 82 to 991 s each on 16 vCPUs (AMD EPYC).", "r²SCAN relaxation, 4 runs (108 to 109 atoms): 135 to 411 s each on 8 vCPUs (AMD EPYC, Intel Xeon).", "r²SCAN single point, with a search for lower electronic states, in the DFT code, 13 runs (108 to 188 atoms): 35 to 181 s each on one H200.", "PBEsol stresses of the perfect crystal, for its lattice, in the DFT code (1 atoms): 6 s on 16 vCPUs (AMD EPYC).", "PBEsol single point, with a search for lower electronic states, in the DFT code, 7 runs (108 to 188 atoms): 30 to 75 s each on one H200.", "PBEsol single point, with a search for lower electronic states, in the DFT code (108 atoms): 25 s on one H100.", "RPBE stresses of the perfect crystal, for its lattice, in the DFT code (1 atoms): 5 s on 16 vCPUs (AMD EPYC).", "RPBE single point, with a search for lower electronic states, in the DFT code, 8 runs (108 to 188 atoms): 24 to 78 s each on one H200.", "r²SCAN relaxation, 10 runs (187 to 188 atoms): 14 to 34 s each on one H200.", "r²SCAN relaxation, 12 runs (187 to 188 atoms): 394 to 997 s each on 16 vCPUs (AMD EPYC, Intel Xeon).", "r²SCAN single point, with a search for lower electronic states, in the DFT code, 3 runs (187 atoms): 1,980 to 2,488 s each on 16 vCPUs (AMD EPYC).", "r²SCAN relaxation (187 atoms): 27 s on one H100."]}